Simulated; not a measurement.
{"formula": "MoO3", "space_group": "P2_1/c", "property": "refractive index and optical absorption", "method": {"name": "r²SCAN by independent particles, moved to HSE06's gap, without excitons, local fields, phonons or spin–orbit coupling", "program": "dft", "known_error": "In our tests on 54 crystals with direct gaps over 1.2 eV, it missed the refractive index measured below the gap by 3% on average, while Abbe numbers were about a quarter too high, and absorption near the edge was often only half the measured."}, "notes": ["The onsets share the error of HSE06's gap. In our tests on 25 oxides of early transition metals to which it gave 2 to 4 eV, HSE06 missed the measured gap, mostly an edge of absorption, by 0.4 eV on average, and was usually too wide.", "The remaining notes are on the crystal's structure and ground state.", "A crystal with this formula and space group has been made, but this one began from another, predicted structure, and needn't have the same arrangement of atoms.", "The gap in r²SCAN is typically 20 to 30% too narrow, by our tests."], "values": {"refractive_index_at_long_wavelengths": 2.34, "electronic_permittivity": 5.48, "refractive_index_at_589_nm": 2.46, "refractive_index_at_589_nm_by_polarisation": {"along b": 2.29, "at 12° from a": 2.52, "at 10° from c": 2.57}, "birefringence_at_long_wavelengths": 0.223, "birefringence_at_589_nm": 0.282, "abbe_number": 14, "onset_of_direct_absorption_at_1_per_μm_eV": 3.63, "onset_above_band_gap_eV": 0.58, "onset_of_direct_absorption_at_10_per_μm_eV": 3.92, "direct_absorption_at_589_nm_per_μm": 0, "efficiency_of_an_ideal_solar_cell_0.5_μm_thick_by_direct_absorption_percent": 1.2}, "measured": ["Measured on MoO3 (Pnma): electronic permittivity 5.31.", "Measured on MoO3 (Pnma): electronic permittivity 5.7.", "Measured on MoO3 (Pnma): refractive index 2.3."], "structure": {"cell": {"a": 5.53, "b": 5.484, "c": 7.183, "beta": 91.26}, "sites": [["Mo", "4e", 0.2437, 0.1665, 0.2411], ["O", "4e", 0.0238, 0.505, 0.2846], ["O", "4e", 0.2537, 0.1884, 0.5033], ["O", "4e", 0.4597, 0.5574, 0.7151]], "relaxed_in": "r²SCAN", "starting_structure": "a guess, made by putting other elements into another crystal's structure, and relaxing or resizing it with learned potentials"}, "ground_state": {"method": "r²SCAN", "program": "dft", "energy_above_hull_meV_per_atom": 0, "magnetic_order": "none"}, "notes_on_the_results": {"notes": ["Every transition is moved up by 0.90 eV, which makes the least direct gap 3.05 eV, as in HSE06. That is also its band gap.", "The transition across r²SCAN's least direct gap, at Γ, is forbidden or nearly so: its Kane energy 2|p|²/m is under 0.01 eV. The first transition at that point whose mean Kane energy is 1 eV or more lies 0.79 eV higher.", "Direct absorption that is under 1 per μm, but can still matter in a thick piece, begins at the least direct gap of 3.05 eV.", "Some polarisation reaches 1 per μm at 3.47 eV, and at 3.94 eV all of them do, a spread of 0.48 eV. The first polarisation lies at 4° from c and the last perpendicular to the bc plane, 89° apart.", "Up to 10 eV, the mean ε₂, smoothed, has peaks of 11 at 5.5 eV, 3.9 at 8.0 eV and 5.3 at 9.4 eV.", "Sunlight (AM1.5G) offers 1.6 mA/cm² above the band gap of 3.05 eV, of which a film 500 nm thick on a mirror, with no reflection at its front, absorbs 0.5. With only the radiative loss of a perfect absorber with that gap, a film's efficiency would be 1.2%."]}, "run_times": {"this_property": ["HSE06 single point with band energies (16 atoms, 48 k-points, bands at 4 k-points): 31 s on 16 vCPUs (AMD EPYC).", "r²SCAN single point with independent-particle optics, 2 runs (16 atoms, 72 k-points): 13 s (1 k-point for the optics, 43 empty bands) and 5.2 min (68 empty bands) on 4 vCPUs (AMD EPYC).", "Together these used 30 vCPU-minutes."]}}